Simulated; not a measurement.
{"formula": "Ca2MgPt2Sn3", "space_group": "Cm", "property": "Mössbauer parameters", "of": {"nucleus": "119Sn"}, "method": {"name": "r²SCAN", "program": "dft", "known_error": "In our tests its isomer shifts missed 27 measured ones by 0.12 mm/s on average, and its splittings were typically a quarter off, and too large for tin(II)."}, "notes": ["The parameters are for atoms at rest. Velocities are for the γ ray of 23.87 keV. The splitting has the sign of eQVzz, for the excited level's tabulated quadrupole moment Q of −132 mb (Stone, IAEA, INDC(NDS)-0833, 2021). A site's number counts its element's sites in the structure's order.", "The isomer shift is against CaSnO₃ or SnO₂, from the density at the nucleus by a straight line that is fitted to the measured shifts of 27 sites. How well it ranks similar crystals hasn't been tested.", "Spin–orbit coupling is left out, which can move the gradients at and beside Pt and Sn. In our tests it moved some heavy elements' by next to nothing, and Bi's in Bi₂Se₃ by over half."], "values": {"sites": {"Sn1": {"isomer_shift_mm_per_s": 1.84, "quadrupole_splitting_mm_per_s": -1.25, "Vzz_1e21_V_per_m2": 14.8, "asymmetry": 0.35, "Vzz_axis": "along a"}, "Sn2": {"isomer_shift_mm_per_s": 1.91, "quadrupole_splitting_mm_per_s": -1.02, "Vzz_1e21_V_per_m2": 11.8, "asymmetry": 0.49, "Vzz_axis": "at 59° to its shortest bond (to Pt)"}, "Sn3": {"isomer_shift_mm_per_s": 1.74, "quadrupole_splitting_mm_per_s": -0.37, "Vzz_1e21_V_per_m2": 4.42, "asymmetry": 0.14, "Vzz_axis": "at 52° to its shortest bond (to Pt)"}}, "mean_isomer_shift_mm_per_s": 1.83}, "structure": {"cell": {"a": 10.783, "b": 4.403, "c": 7.581, "beta": 90.96}, "sites": [["Ca", "2a", 0, 0, 0], ["Ca", "2a", 0.1351, 0, 0.4961], ["Mg", "2a", 0.4111, 0, 0.2998], ["Pt", "2a", 0.2819, 0, 0.9885], ["Pt", "2a", 0.8567, 0, 0.5016], ["Sn", "2a", 0.4291, 0, 0.6949], ["Sn", "2a", 0.7085, 0, 0.794], ["Sn", "2a", 0.7131, 0, 0.2002]], "relaxed_in": "r²SCAN", "starting_structure": "a calculated one from the Open Quantum Materials Database"}, "ground_state": {"method": "r²SCAN", "program": "dft", "energy_above_hull_meV_per_atom": 12, "magnetic_order": "none"}, "notes_on_the_results": {"notes": ["By Löwdin's projections, Sn1's valence shell holds 1.46 s and 3.01 p electrons, of which the p orbital along the axis of Vzz holds 0.84 electrons, and the two across it 1.09 each on average; Sn2's valence shell holds 1.44 s and 2.85 p electrons, of which the p orbital along the axis of Vzz holds 0.84 electrons, and the two across it 1.01 each on average; Sn3's valence shell holds 1.46 s and 3.23 p electrons, of which the p orbital along the axis of Vzz holds 0.97 electrons, and the two across it 1.13 each on average. These counts move charge from anions to cations, so they compare only between sites with like neighbours, and to about 0.03 electron. In our tests such counts followed large changes of a gradient, but not always those of about 10%. In a few test crystals an s electron was worth about +3.6 mm/s of shift, and a p electron −0.4."]}, "run_times": {"this_property": ["r²SCAN single point with electric field gradients, 2 runs (8 atoms): 23 s (1,080 k-points) and 46 s (2,240 k-points) on 16 vCPUs (AMD EPYC).", "r²SCAN single point (8 atoms, 540 k-points): 21 s on 16 vCPUs (AMD EPYC).", "Together these used 24 vCPU-minutes."]}}